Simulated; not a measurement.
{"formula": "TiVCo2", "space_group": "P4/mmm", "property": "Bader charges", "method": {"name": "r²SCAN, with Bader's analysis of the density", "program": "our DFT code", "known_error": "In our tests on over 100 crystals, our DFT code's and VASP's mean charges of an element differed by 0.01 e in the median, and by about 0.3 e at most, in perchlorates, where our DFT code's match a calculation with all the electrons."}, "notes": ["A Bader charge is not an oxidation state: in a salt it's usually smaller, and in an alloy it also counts how the atoms share the space.", "Our own script averages the atoms' charges, and gives any maximum of the density on a bond between two like atoms of a non-metal or metalloid to those atoms.", "Electrons between the atoms, as in an electride, count as an atom's unless the density has a maximum there.", "The remaining notes are on the crystal's structure and ground state.", "r²SCAN puts the magnetic metals Cr, Fe and Co too low in energy beside many of their compounds, so one that has been made can seem unstable, most of all where that element is among its competing phases.", "r²SCAN can give a metal moments that are too large, or that the real one lacks, and can choose the wrong order."], "values": {"mean_charges_e": {"Ti": 1.33, "V": 0.85, "Co": -1.09}, "mean_basin_volumes_Å3": {"Ti": 9.5, "V": 10.8, "Co": 15.2}}, "structure": {"cell": {"a": 4.148, "c": 2.951}, "sites": [["Ti", "1a", 0, 0, 0], ["V", "1c", 0.5, 0.5, 0], ["Co", "2e", 0, 0.5, 0.5]], "relaxed_in": "r²SCAN", "starting_structure": "a calculated one from the Alexandria database"}, "ground_state": {"method": "r²SCAN", "program": "our DFT code", "energy_above_hull_meV_per_atom": 12, "magnetic_order": "ferromagnetic"}, "run_times": {"this_property": ["Our DFT code, r²SCAN single point with Bader charges (4 atoms, 4,312 k-points, spin-polarised): 1.9 min on 4 vCPUs (Intel Xeon)."]}}